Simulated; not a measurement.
{"formula": "MgMnO2", "space_group": "P2_1/m", "property": "orbital make-up of the electronic states", "method": {"name": "r²SCAN+U (U = 1.7 eV on Mn), with Löwdin's projections of the states", "program": "our DFT code", "known_error": "In our tests on eleven compounds of Cr to Ni, VASP's U, which acts on other orbitals than our DFT code's, gave the d states 1 to 9 points more of the valence edge, in one made the lowest empty state another band's, and moved the d states' centre up by up to 0.4 eV and the anion's p down by up to 0.6 in the five where those were compared, while another choice of orbitals often changes a share by 10 to 60% of itself."}, "notes": ["Our DFT code projects the states on free atoms' orbitals, made orthogonal by Löwdin's method, and our own script averages over energy, so counts and shares are approximate.", "A shell's centre is the mean energy of the middle 80% of its filled states, over all its element's atoms, and its marks are the means around their 10% and 90% points. Its count includes its share of the bonds, so a formally empty shell has one too.", "What a shell has below the lowest energy that is counted, as in the 2s bands of N, O and F, is left out, so its count can be short.", "Energies are from the valence-band top, and states are counted down to −12 eV. A shell may have gaps between its marks, so its centre is a mean and needn't be a level. Weight in a distant band can pull a mark far out, and the centre too.", "The U lowers the filled states of the shell that it acts on and raises the empty ones, so these figures depend on its size.", "The shares of the highest filled and the lowest empty state are means over any states that are degenerate with them. Those within 0.3 eV can differ, since a flatter band nearby can outweigh that state.", "The remaining notes are on the crystal's structure and ground state.", "A non-collinear magnetic order, of which none was calculated, may be lower.", "In our tests on oxides of divalent Mn or Ni, the gap in r²SCAN with a U was mostly too narrow, by up to 1.8 eV.", "r²SCAN+U can choose the wrong magnetic order, or give one to a crystal that really has none."], "caution": "Some of these results are doubtful; see the notes after them.", "structure": {"cell": {"a": 7.499, "b": 3.045, "c": 7.55, "beta": 109.65}, "sites": [["Mg", "2e", 0.0622, 0.25, 0.1827], ["Mg", "2e", 0.3106, 0.25, 0.9401], ["Mn", "2e", 0.5604, 0.25, 0.6908], ["Mn", "2e", 0.8156, 0.25, 0.4352], ["O", "2e", 0.0617, 0.25, 0.7018], ["O", "2e", 0.3053, 0.25, 0.4302], ["O", "2e", 0.5647, 0.25, 0.1749], ["O", "2e", 0.8171, 0.25, 0.9419]], "relaxed_in": "r²SCAN+U (U = 1.7 eV on Mn)", "starting_structure": "a calculated one from the Materials Project"}, "values": {"filled_shells": {"Mn 3d": {"electrons_per_atom": 5.2, "centre_eV": -2.55, "lower_mark_eV": -5.1, "upper_mark_eV": -0.3}, "O 2p": {"electrons_per_atom": 5.4, "centre_eV": -3.64, "lower_mark_eV": -5.6, "upper_mark_eV": -1.3}}, "shares_within_0.3_eV_of_the_valence_band_top_percent": {"Mn 3d": 52, "O 2p": 45, "the rest": 4}, "shares_within_0.3_eV_of_the_conduction_band_bottom_percent": {"O 2p": 6, "Mn 3d": 1, "the rest": 93}, "shares_of_the_highest_filled_state_percent": {"Mn 3d": 51, "O 2p": 45, "the rest": 4}, "shares_of_the_lowest_empty_state_percent": {"O 2p": 2, "Mn 3d": 1, "the rest": 97}}, "ground_state": {"method": "r²SCAN+U", "program": "our DFT code", "energy_above_hull_meV_per_atom": 19, "magnetic_order": "antiferromagnetic"}, "notes_on_the_results": {"notes": ["The rest of the states lies in shells that aren't named, such as most elements' outer s, or in no orbital, as between the atoms. At the conduction-band bottom it is so large that the named shells are a poor description. Most metals' empty p shells aren't projected on, so their neighbours' counts and shares take in part of that weight.", "The remaining notes are on the crystal's structure and ground state.", "In its magnetic order, a distortion shifts atoms by up to 0.03 Å, which is averaged out in the structure that is given."]}, "run_times": {"this_property": ["Our DFT code, r²SCAN+U single point with density of states (32 atoms, 4×4×4 k-mesh, 576-point k-mesh for the density of states, spin-polarised): 2.4 min on 16 vCPUs (AMD EPYC)."]}}